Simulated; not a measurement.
{"formula": "SrZrO3", "space_group": "Pnma", "property": "the gap, split-off energies, and Rashba and valley splittings of an insulator", "method": {"name": "a study of the band edges with spin–orbit coupling, starting from the crystal as relaxed in r²SCAN", "program": "dft", "settings": {"functional": "r2SCAN"}, "run_in": "r²SCAN with spin–orbit coupling", "as_run": ["The DFT code calculated the crystal again in r²SCAN with spin–orbit coupling, self-consistently and with no atom moved."], "in_general": "The DFT code finds the band edges self-consistently with spin–orbit coupling, on the ground state's structure. A Rashba or other linear coefficient is half the slope at which the spins' branches part, from where time reversal joins them. In r²SCAN, split-off energies lie typically 5% under the measurements in Carrier and Wei (arXiv:cond-mat/0403409). One giant Rashba splitting matches Sakano's photoemission (arXiv:1205.3005). The gaps are too narrow. The DFT code gives the levels and spins. Our own scripts take their differences and slopes, and take the crystal field out of a split-off energy by Hopfield's model."}, "notes": ["The DFT code calculated the crystal again in r²SCAN with spin–orbit coupling, self-consistently and with no atom moved.", "The crystal has an inversion, which with time reversal keeps every level twofold, so no band's spins are split."], "caution": "Some of these results are doubtful; see the notes after them.", "values": {"band_gap_with_spin–orbit_coupling_in_r²SCAN_in_eV": 4.28, "split-off_energy_of_the_valence_edge_in_r²SCAN_in_eV": null, "spin_splitting_at_the_valence_edge_in_r²SCAN_in_meV": 0, "linear_coefficient_of_the_valence_edge's_spin_splitting_in_r²SCAN_in_eV_Å": 0, "share_of_Rashba's_pattern_in_the_valence_edge's_spins_in_r²SCAN_in_%": 0, "share_of_the_valence_edge's_spins_on_one_axis_in_r²SCAN_in_%": null, "overall_share_of_the_valence_edge's_spins_on_one_axis_in_r²SCAN_in_%": null, "split-off_energy_of_the_conduction_edge_in_r²SCAN_in_eV": null, "spin_splitting_at_the_conduction_edge_in_r²SCAN_in_meV": 0, "linear_coefficient_of_the_conduction_edge's_spin_splitting_in_r²SCAN_in_eV_Å": 0, "share_of_Rashba's_pattern_in_the_conduction_edge's_spins_in_r²SCAN_in_%": 0, "share_of_the_conduction_edge's_spins_on_one_axis_in_r²SCAN_in_%": null, "overall_share_of_the_conduction_edge's_spins_on_one_axis_in_r²SCAN_in_%": null, "valley_splitting_of_the_valence_edge_in_r²SCAN_in_meV": 0}, "structure": {"cell": {"a": 5.839, "b": 8.209, "c": 5.794}, "sites": [["Sr", "4c", 0.0303, 0.25, 0.4933], ["Zr", "4a", 0, 0, 0], ["O", "4c", 0.4814, 0.25, 0.5744], ["O", "8d", 0.2147, 0.5393, 0.7145]], "relaxed_in": "r²SCAN", "starting_structure": "a measured one from the Crystallography Open Database"}, "notes_on_the_results": {"notes": ["Band gap with the coupling: 4.28 eV, indirect, from a point near k = (0, 0.08, 0.12) to Γ, against 4.29 eV without it. At the conduction edge's k-point the direct gap is only 24 meV wider. Here k is in the reciprocal axes of the conventional cell.", "Without the coupling, the conduction edge at Γ has three levels within 97 meV. With it, the second pair of levels there lies 58 meV higher than the first, and the third 125 meV higher. The closest fit to one threefold level has a split-off energy of 71 meV, with the reverse of the coupling's sign in p orbitals. That doesn't count as a value, since unrelated levels can fit an energy so far under their spread by chance.", "Without the coupling, the valence edge isn't a threefold level that lies clear of the other bands, so it gets no split-off energy."]}, "run_times": {"this_calculation": ["r²SCAN+SOC single point with band energies (20 atoms, 36 k-points, with a search for the band edges over many further k-points): 27 s on 16 vCPUs (Intel Xeon)."]}}